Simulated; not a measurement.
{"formula": "SrCaRu2O6", "space_group": "Pmc2_1", "property": "plasma frequency and Fermi velocity", "method": {"name": "r²SCAN", "program": "The DFT code and BoltzTraP2 26.3.1", "known_error": "In our tests on 28 metals, its plasma frequencies missed the measured ones by 13% in the median and were mostly too high, most of all in the magnets Fe and FeSn, at 1.7 and 2.6 times the measured."}, "notes": ["BoltzTraP2 interpolated the bands from 999 irreducible k-points. The sums over the Fermi surface are at 300 K, without spin–orbit coupling. The plasma frequency is Drude's, unscreened. All electrons are taken to have one mean free path λ, which isn't calculated. Correlations that make electrons heavier are left out.", "These are the figures of the magnetic order that is given, and can change much with that order.", "The remaining notes are on the crystal's structure and ground state.", "Without a U, r²SCAN can turn an insulating oxide or halide with moments into a metal.", "r²SCAN can give a metal moments that are too large, or that the real one lacks, and can choose the wrong order."], "caution": "The crystal's structure or ground state is in some doubt; see the notes after the results.", "values": {"plasma_frequency_eV": 2.57, "rms_fermi_velocity_1e5_m_per_s": 3.23, "resistivity_times_mean_free_path_1e-16_ohm_m2": 25.7, "lowest_plasma_frequency_eV": 2.46, "highest_plasma_frequency_eV": 2.68, "resistivity_times_mean_free_path_along_best_axis_1e-16_ohm_m2": 24.0, "resistivity_times_mean_free_path_along_worst_axis_1e-16_ohm_m2": 27.7, "spin_polarisation_of_current_percent": -100}, "structure": {"cell": {"a": 7.783, "b": 5.461, "c": 5.535}, "sites": [["Sr", "2a", 0, 0.2424, 0], ["Ca", "2b", 0.5, 0.2596, 0.0871], ["Ru", "4c", 0.2547, 0.2485, 0.5374], ["O", "2a", 0, 0.3121, 0.5435], ["O", "2b", 0.5, 0.1644, 0.515], ["O", "4c", 0.2209, 0.043, 0.2457], ["O", "4c", 0.297, 0.4565, 0.8293]], "relaxed_in": "r²SCAN", "starting_structure": "a calculated one from the Materials Project"}, "ground_state": {"method": "r²SCAN", "program": "dft", "energy_above_hull_meV_per_atom": 11, "magnetic_order": "ferromagnetic"}, "notes_on_the_results": {"notes": ["The plasma frequency is 2.68 eV along c, 2.57 along a and 2.46 along b, with a root mean square of 2.57.", "The resistivity times λ is 24.0 × 10⁻¹⁶ Ω m² along c, 25.7 along a and 27.7 along b, with a harmonic mean of 25.7.", "The mean plasma frequency is 0.00 eV for the majority spin and 2.57 eV for the minority spin, which add in squares. In these sums the two spins have 0.00 and 0.28 states per eV and atom. With one relaxation time, the current's spin polarisation is 100%, in favour of the minority spin.", "The remaining notes are on the crystal's structure and ground state.", "The ground state leaves out spin–orbit coupling, which is strong on Ru, and can change or remove the moments, and with them the order and any gap."]}, "run_times": {"this_property": ["r²SCAN single point with band energies, 9 runs (20 atoms, 448 k-points, spin-polarised): from 39 s (bands at 66 k-points) to 1.9 min (bands at 320 k-points) on 16 vCPUs (AMD EPYC), summing to 13 min.", "BoltzTraP2, band interpolation and Boltzmann transport, 4 runs (20 atoms, 13 bands): from 4 s (66 irreducible k-points) to 10 s (999 irreducible k-points) on 4 vCPUs, summing to 26 s.", "Together these used 3.4 vCPU-hours."]}}